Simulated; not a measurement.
{"formula": "MnWO4", "space_group": "C2/c", "property": "refractive index and optical absorption", "method": {"name": "r²SCAN+U+rVV10 by independent particles, moved to HSE06's gap, without excitons, local fields, phonons or spin–orbit coupling", "program": "dft", "known_error": "We have no test on magnets, and in our tests on 54 other crystals with direct gaps over 1.2 eV, it missed the refractive index measured below the gap by 3% on average."}, "notes": ["In a magnet one shift for all transitions is crude, and those within an ion's own shell, which colour many such crystals, are missing. If p, d or f levels of W form a band edge, spin–orbit coupling mixes them, which can brighten a weak or forbidden transition, though not one that parity forbids, and can shrink the spread between polarisations.", "The onsets share the error of HSE06's gap. In our tests on 44 magnetic insulators of 3d metals, HSE06 missed the measured gap, mostly an edge of absorption, by 0.7 eV on average, and was usually too wide.", "The remaining notes are on the crystal's structure and ground state.", "In our tests on oxides of divalent Mn or Ni, the gap in r²SCAN with a U was mostly too narrow, by up to 1.8 eV.", "r²SCAN+U+rVV10 can choose the wrong magnetic order, or give one to a crystal that really has none."], "caution": "The crystal's structure or ground state is in some doubt; see the notes after the results.", "values": {"refractive_index_at_long_wavelengths": 2.22, "electronic_permittivity": 4.92, "refractive_index_at_589_nm": 2.3, "refractive_index_at_589_nm_by_polarisation": {"along b": 2.18, "at 59° from a": 2.26, "at 18° from c": 2.45}, "birefringence_at_long_wavelengths": 0.229, "birefringence_at_589_nm": 0.268, "abbe_number": 20, "onset_of_direct_absorption_at_1_per_μm_eV": 3.68, "onset_above_band_gap_eV": 0.35, "onset_of_direct_absorption_at_10_per_μm_eV": 4.01, "direct_absorption_at_589_nm_per_μm": 0, "efficiency_of_an_ideal_solar_cell_0.5_μm_thick_by_direct_absorption_percent": 0.8}, "measured": ["Measured on MnWO4 (monoclinic wolframite-type, P2/c): electronic permittivity 6.25 (single crystal, along c, 10 K, polarized infrared reflectivity).", "Measured on MnWO4 (monoclinic wolframite-type, P2/c): electronic permittivity 5.48 (single crystal, along b, 10 K, polarized infrared reflectivity).", "Measured on MnWO4 (huebnerite, P2/c): refractive index 2.22 (at 589 nm).", "Measured on MnWO4 (hübnerite, P2/c): size of the birefringence 0.13 (single crystal, at 589 nm)."], "structure": {"cell": {"a": 6.727, "b": 11.231, "c": 4.796, "beta": 130.86}, "sites": [["Mn", "4e", 0, 0.1372, 0.25], ["W", "4e", 0, 0.6001, 0.25], ["O", "8f", 0.1786, 0.3015, 0.6926], ["O", "8f", 0.232, 0.4581, 0.2339]], "relaxed_in": "r²SCAN+U+rVV10 (U = 1.7 eV on Mn and 3 eV on W)", "starting_structure": "a calculated one from the Alexandria database"}, "ground_state": {"method": "r²SCAN+U+rVV10", "program": "dft", "energy_above_hull_meV_per_atom": 69, "magnetic_order": "antiferromagnetic"}, "notes_on_the_results": {"notes": ["Every transition is moved up by 0.80 eV, which makes the least direct gap 3.48 eV, as in HSE06. The band gap in HSE06 is 3.33 eV, and without phonons nothing is absorbed between the two.", "The transition across r²SCAN+U+rVV10's least direct gap is weak: its Kane energy 2|p|²/m is 0.05 eV, as a mean over polarisations. The first transition at that point whose mean Kane energy is 1 eV or more lies 1.99 eV higher.", "Some polarisation reaches 1 per μm at 3.50 eV, and at 3.89 eV all of them do, a spread of 0.39 eV. The first polarisation lies at 3° from b and the last at 56° from c, 82° apart.", "Up to 10 eV, the mean ε₂, smoothed by 0.1 eV, has peaks of 3.4 at 4.2 eV and 5.9 at 5.9 eV.", "The remaining notes are on the crystal's structure and ground state.", "The crystal's relaxation moved far from the starting structure.", "The crystal's strongest bonds, judged by their lengths, formed layers before its relaxation, and now form a three-dimensional network.", "The crystal lies 69 meV per atom above another structure of this formula, a measured one (COD 9013908) in space group P2/c."]}, "run_times": {"this_property": ["HSE06 single point with band energies (24 atoms, 24 k-points, bands at 4 k-points, spin-polarised): 55 s on 16 vCPUs (Intel Xeon).", "r²SCAN+U+rVV10 single point with independent-particle optics (24 atoms, 144 k-points, 72-point k-mesh for the optics, 210 bands, k·p interpolation between the k-points, spin-polarised): 2.0 min on 16 vCPUs (Intel Xeon).", "r²SCAN+U+rVV10 single point with independent-particle optics (24 atoms, 144 k-points, 1 k-point for the optics, 76 empty bands, spin-polarised): 2.8 min on 16 vCPUs (Intel Xeon).", "Together these used 91 vCPU-minutes."]}}